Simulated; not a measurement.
{"formula": "Ag9Ge2O8I", "space_group": "C2/m", "property": "band gap", "method": {"name": "HSE06, without phonons or spin–orbit coupling, but for the values that name the coupling", "program": "dft", "known_error": "In our tests on 80 compounds of Cu or Ag, HSE06 missed the measured gap by 0.35 eV on average, and was usually too narrow."}, "notes": ["The change that spin–orbit coupling makes to the gap is from HSE06 made self-consistent with it.", "Coordinates of k are in the reciprocal axes of the conventional cell.", "The remaining notes are on the crystal's structure and ground state.", "r²SCAN puts Cu's and Ag's filled d levels too high, so such a compound's gap is typically 0.8 to 1.5 eV too narrow, and can close."], "values": {"band_gap_eV": 0.56, "gap_type": "indirect", "valence_top_at": "zone-boundary point k = (0.5, 0.5, −0.5)", "conduction_bottom_at": "Γ", "least_direct_gap_eV": 0.89, "least_direct_gap_at": "Γ", "band_gap_with_spin_orbit_eV": 0.48, "least_direct_gap_with_spin_orbit_eV": 0.84}, "structure": {"cell": {"a": 17.895, "b": 6.756, "c": 5.701, "beta": 105.51}, "sites": [["Ag", "2a", 0, 0, 0], ["Ag", "4h", 0, 0.2291, 0.5], ["Ag", "4i", 0.3065, 0, 0.2821], ["Ag", "8j", 0.1771, 0.2762, 0.2886], ["Ge", "4i", 0.1566, 0, 0.7781], ["O", "4i", 0.1243, 0, 0.0429], ["O", "4i", 0.2588, 0, 0.8722], ["O", "8j", 0.1239, 0.2113, 0.5988], ["I", "2b", 0, 0.5, 0]], "relaxed_in": "r²SCAN", "starting_structure": "a calculated one from the Materials Project"}, "ground_state": {"method": "r²SCAN", "program": "dft", "energy_above_hull_meV_per_atom": 11, "band_gap_eV": 0.0, "band_gap_with_spin_orbit_eV": 0.0, "magnetic_order": "none"}, "notes_on_the_results": {"notes": ["The structure was relaxed as a metal's, since r²SCAN leaves it no gap."]}, "run_times": {"this_property": ["HSE06 single point with band energies, 6 runs (20 atoms): from 26 s (15 k-points, bands at 5 k-points) to 57 s (48 k-points, bands at 5 k-points) on 16 vCPUs (AMD EPYC), summing to 4.0 min.", "HSE06 single point, 3 runs (20 atoms): from 17 s (15 k-points) to 37 s (48 k-points) on 16 vCPUs (AMD EPYC), summing to 90 s.", "HSE06+SOC single point with band energies, 2 runs (20 atoms, 30 k-points): 4.6 min (bands at 1 k-point) and 6.5 min (bands at 5 k-points) on 16 vCPUs (AMD EPYC).", "Together these used 4.4 vCPU-hours."]}}